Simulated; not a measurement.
{"formula": "La6Ag5Ga", "space_group": "Immm", "property": "orbital make-up of the electronic states", "method": {"name": "r²SCAN, with Löwdin's projections of the states", "program": "our DFT code", "known_error": "In our tests on 61 crystals, our DFT code and VASP agreed within 0.05 eV on a centre and 1 point on a share nine times in ten, but another choice of orbitals often changes a share by 10 to 60% of itself, and typically moves a centre by 0.1 eV, or by 0.3 for an early metal's d and 0.7 for a metal's p."}, "notes": ["Our DFT code projects the states on free atoms' orbitals, made orthogonal by Löwdin's method, and our own script averages over energy, so counts and shares are approximate.", "A shell's centre is the mean energy of the middle 80% of its filled states, over all its element's atoms, and its marks are the means around their 10% and 90% points. Its count includes its share of the bonds, so a formally empty shell has one too.", "Energies are from the Fermi level, and states are counted down to −12 eV, or −17 for La 5d, Ga 4s and Ga 4p. A shell may have gaps between its marks, so its centre is a mean and needn't be a level. Weight in a distant band can pull a mark far out, and the centre too.", "Densities of states are of both spins, and are converged to about 5%, except beside narrow peaks and in dips. Those at the Fermi level are averaged over about 0.1 eV, so beside a steep edge they take in its tail.", "The rest of the states lies in shells that aren't named, such as most elements' outer s, or in no orbital, as between the atoms. Most metals' empty p shells aren't projected on, so their neighbours' counts and shares take in part of that weight.", "The d shell of La is wide enough to take in part of the neighbours' states, so its weight in the filled states and at the Fermi level can be too high.", "The f shell of La is empty in the free atom, so its count is mixed in from other states, and its weight in the filled states and at the Fermi level depends much on the projection."], "structure": {"cell": {"a": 5.378, "b": 7.649, "c": 16.14}, "sites": [["La", "4g", 0, 0.2548, 0], ["La", "8l", 0, 0.2471, 0.3355], ["Ag", "2b", 0, 0.5, 0.5], ["Ag", "4i", 0, 0, 0.1668], ["Ag", "4j", 0.5, 0, 0.3299], ["Ga", "2c", 0.5, 0.5, 0]], "relaxed_in": "r²SCAN", "starting_structure": "a calculated one from the Alexandria database"}, "values": {"filled_shells": {"La 5d": {"electrons_per_atom": 2.2, "centre_eV": -1.79, "lower_mark_eV": -5.0, "upper_mark_eV": -0.2}, "La 4f": {"electrons_per_atom": 0.1, "centre_eV": -1.4, "lower_mark_eV": -5.1, "upper_mark_eV": -0.1}, "Ag 4d": {"electrons_per_atom": 9.7, "centre_eV": -5.08, "lower_mark_eV": -5.3, "upper_mark_eV": -4.8}, "Ga 4s": {"electrons_per_atom": 1.2, "centre_eV": -5.95, "lower_mark_eV": -6.4, "upper_mark_eV": -4.0}, "Ga 4p": {"electrons_per_atom": 2.2, "centre_eV": -1.36, "lower_mark_eV": -3.2, "upper_mark_eV": -0.4}}, "states_at_the_fermi_level_per_eV_per_atom": 0.9, "mean_states_per_eV_per_atom_in_ranges_from_the_fermi_level": {"−1.5 to 0 eV": 0.67, "−0.3 to 0 eV": 0.73, "0 to 0.3 eV": 1.29, "0 to 1.5 eV": 1.35}, "shares_at_the_fermi_level_percent": {"La 5d": 72, "La 4f": 7, "Ga 4p": 5, "Ag 4d": 4, "the rest": 13}, "states_at_the_fermi_level_per_eV_per_atom_of_its_element": {"La 5d": 1.29, "La 4f": 0.12, "Ag 4d": 0.081, "Ga 4s": 0.028, "Ga 4p": 0.49}}, "ground_state": {"method": "r²SCAN", "program": "our DFT code", "energy_above_hull_meV_per_atom": 16, "magnetic_order": "none"}, "notes_on_the_results": {"notes": ["Within 1.5 eV of the Fermi level the density of states, per eV and atom and averaged over about 0.1 eV, is highest (2.96) at the upper end of that range. Within 1.5 eV of the Fermi level it is lowest (0.41) at the lower end of that range."]}, "run_times": {"this_property": ["Our DFT code, r²SCAN single point with density of states (12 atoms, 7×7×7 k-mesh, 13×13×13 k-mesh for the density of states): 76 s on 16 vCPUs (AMD EPYC)."]}}